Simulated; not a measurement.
{"material": "amorphous SiO₂/largely crystalline HfO₂ with an oxide layer of In, at 3.6×10¹⁴ cations/cm²", "family": "thinner and thicker dipole layers between amorphous silica and largely crystalline hafnia", "design": {"dopant": "In", "codopant": null, "share": 50, "cations": 4}, "added_cations_1e14_per_cm2": {"In": 3.63}, "method": "Learned potentials made this structure. NEP89 quenched the two films, and PET-MAD relaxed them, and then, with every mass set to 25 u, melted the middle of the stack at 5000 K, held it at 3200 K for 4.5 ps, cooled it to 1400 K in 9 ps and then to 100 K, and relaxed it. r²SCAN at 500 eV (PAW, Γ point, dipole correction) then relaxed it for up to 12 steps, towards 0.12 eV/Å. Atoms tagged 0 stayed where the potentials put them, and those tagged 2 moved as one body. The undoped stacks' and crystalline oxides' values were calculated beforehand in the DFT code, with the same PAW files. A threshold shift is the vacuum step of a blank, which is the same stack with a layer of HfO₂, less this stack's. The blank's layer has as many cations as this one. What HSE06 adds to the blank is taken from a blank with eight. No cell was tested for whether bonds still join the silica to the hafnia.", "check_against_measurements": "At this dose the method failed its check. With La, Al and Y, mean shifts from the blank were 0.165 V off, where predicting no shift gives 0.166, though the three came out in the measured order. From the stack with no layer, which wasn't the check's zero, they were 0.05 V off. The measured values were interpolated or scaled from other doses, and the other elements and quantities are unchecked at this one. No measured shift was compared for In.", "limits": "There is no silicon channel, gate metal or fixed charge, and the layer was put at the interface by hand. The potentials have no explicit long-range electrostatics. PET-MAD's energies favour large dipoles more than r²SCAN's do, so it probably exaggerates differences between layers. The slab's free faces can set its gap. The melt's height is fixed by an assumed volume for each oxide, which the added thickness mostly repeats.", "note": "This is one small glass. Its step scatters from glass to glass by 0.6 to 1.2 V, depending on the layer, so only the mean of many is a prediction. A state's shares are as the DFT code divides it among the atoms, and another division would give other shares.", "zero_of_the_shifts": "The blank only adds HfO₂ to HfO₂, which should shift nothing, yet its vacuum step lies 0.21 ± 0.05 V from that of the stack with no layer, for an unknown cause. So the zero of these shifts is unsure by about that much, and those from the blank were mostly more negative than the measured ones. This layer's mean shift is negative from the blank and positive from the stack with no layer, so the calculation doesn't show which way it moves a threshold.", "threshold_shift_of_all_cells_V": {"mean": -0.152, "standard_error": 0.062, "cells": 127, "mean_from_the_stack_with_no_layer": 0.06}, "r2SCAN": {"vacuum_step_hafnia_less_silica_eV": -1.065, "slab_gap_eV": 3.15, "highest_filled_state_shares": {"Si": 0.0, "O": 0.94, "Hf": 0.06, "In": 0.0}, "lowest_empty_state_shares": {"Si": 0.03, "O": 0.57, "Hf": 0.08, "In": 0.32}, "threshold_shift_V": -0.116, "largest_force_left_eV_per_angstrom": 0.117, "dopants": {"In": {"effective_coordination_number": 4.49, "oxygen_bond_angstrom": 2.121, "share_of_its_oxygens_on_Si": 0.43, "share_of_its_oxygens_on_Hf": 0.64}}, "Si_O_Si_bridges": 44, "oxygens_on_one_Si": 8, "O_O_bonds": 0}, "structure_from_the_learned_potentials": {"cell_angstrom": [10.5, 10.5, 28.0], "elements": "Si O O O O O O O O O Si Si O Si O O O O O Si O O Si Si Si O O Si O O O O O Si Si Si Si O O O Si O Si O O Si O Si O O O O O O O Si Si O O Si O Si Si O O Si O O O O O Si Hf Hf O Hf Hf O O O Hf O Hf O O O O O O O O O O O Hf Hf O O O O O O O O O O O Hf O O O Hf O Hf Hf O Hf O O Hf O Hf Hf O O Hf O O Hf O O Hf Hf O Hf O O O Hf O Hf O O Hf O O O In O In In O In O", "tags": "0100100000001111101000011001101000111101010101101010101100100110000111101112121222122222222111221122211212211212121112121222111221112121111212211111111111", "positions_angstrom": [[1.001, 0.464, 6.338], [0.855, 9.301, 10.07], [0.733, 9.462, 5.711], [10.414, 1.648, 5.997], [2.667, 8.888, 12.039], [9.079, 9.995, 8.675], [3.467, 5.588, 7.55], [7.79, 6.24, 5.35], [2.524, 7.428, 5.725], [0.857, 7.606, 7.663], [3.625, 1.691, 6.802], [9.263, 5.832, 5.933], [10.216, 2.618, 12.089], [3.886, 9.313, 13.04], [8.208, 1.263, 12.933], [7.922, 3.802, 12.268], [6.409, 5.707, 12.251], [1.061, 4.887, 7.9], [0.767, 0.151, 12.33], [0.24, 6.236, 8.293], [2.949, 3.075, 7.288], [9.174, 3.035, 8.03], [0.988, 7.881, 6.06], [7.68, 5.224, 11.426], [3.533, 2.92, 10.68], [4.939, 6.402, 5.402], [7.831, 2.153, 5.972], [0.752, 1.534, 11.47], [0.187, 6.442, 9.872], [4.55, 7.909, 7.482], [4.696, 1.949, 10.095], [6.599, 3.22, 8.03], [0.977, 0.293, 7.944], [2.572, 4.368, 8.163], [8.591, 2.399, 11.823], [0.073, 10.392, 9.178], [0.017, 6.489, 11.487], [7.243, 9.123, 10.549], [10.41, 6.859, 5.34], [5.235, 8.618, 12.351], [3.802, 6.824, 6.517], [8.084, 2.281, 10.272], [9.294, 2.764, 6.406], [7.746, 4.789, 9.835], [5.089, 1.95, 6.134], [5.679, 8.648, 10.794], [2.94, 4.032, 9.684], [7.906, 3.385, 9.007], [2.284, 2.016, 11.284], [3.947, 0.714, 8.035], [3.939, 0.421, 13.266], [9.305, 6.053, 7.557], [0.045, 1.238, 10.059], [6.349, 5.993, 7.512], [4.117, 3.572, 12.014], [8.384, 1.516, 14.579], [7.565, 9.588, 9.006], [6.233, 4.165, 5.575], [0.208, 7.974, 12.148], [6.339, 5.727, 5.905], [6.504, 0.295, 8.78], [4.972, 0.571, 9.261], [1.137, 9.195, 11.669], [2.498, 0.951, 5.89], [7.126, 8.416, 7.987], [6.422, 2.822, 6.443], [9.533, 4.225, 5.68], [8.972, 6.127, 11.756], [5.578, 7.318, 9.83], [8.431, 3.152, 14.724], [4.656, 9.777, 10.172], [5.906, 7.376, 8.217], [8.762, 3.009, 18.591], [1.622, 8.071, 18.587], [8.799, 4.297, 17.101], [8.793, 7.028, 22.231], [5.462, 2.814, 18.504], [1.789, 8.282, 20.647], [2.043, 6.364, 17.575], [1.793, 0.308, 20.841], [3.542, 9.694, 21.13], [5.292, 8.282, 20.649], [7.019, 5.657, 17.331], [0.045, 5.878, 22.654], [3.542, 3.071, 22.602], [8.792, 5.556, 20.845], [0.042, 8.318, 22.603], [5.29, 3.032, 20.645], [7.038, 3.07, 22.601], [7.042, 8.32, 22.606], [3.543, 0.631, 22.655], [6.624, 6.08, 15.297], [5.271, 3.028, 14.433], [7.27, 0.731, 15.38], [3.542, 4.443, 21.13], [0.042, 9.693, 21.133], [9.929, 1.195, 15.278], [5.429, 4.057, 17.006], [0.043, 3.07, 22.6], [7.041, 0.631, 22.66], [1.793, 3.033, 20.645], [7.025, 4.176, 19.026], [0.078, 4.191, 18.996], [3.543, 5.88, 22.658], [3.312, 9.351, 18.895], [8.791, 8.282, 20.649], [5.294, 0.307, 20.841], [0.098, 0.047, 17.08], [0.117, 9.547, 18.93], [5.291, 5.557, 20.842], [1.981, 3.184, 14.128], [7.042, 9.693, 21.135], [8.806, 6.788, 16.903], [1.794, 7.028, 22.229], [3.538, 10.134, 17.151], [4.908, 6.537, 17.313], [6.81, 10.471, 17.2], [8.791, 0.306, 20.846], [7.166, 6.877, 18.806], [5.293, 1.778, 22.229], [4.882, 1.055, 17.676], [8.792, 1.778, 22.23], [5.292, 7.028, 22.231], [7.04, 5.881, 22.655], [1.63, 9.168, 16.809], [3.598, 5.136, 17.008], [0.226, 5.375, 15.182], [0.043, 0.631, 22.656], [1.793, 1.78, 22.228], [3.564, 5.659, 15.055], [8.799, 9.647, 16.988], [1.617, 2.768, 18.464], [7.041, 4.444, 21.13], [10.42, 6.995, 18.788], [0.043, 4.444, 21.13], [10.272, 1.715, 18.19], [7.267, 1.776, 18.121], [3.488, 3.755, 18.762], [8.648, 8.126, 18.52], [1.795, 5.558, 20.839], [10.448, 5.596, 17.255], [3.538, 8.321, 22.6], [8.791, 3.032, 20.647], [3.741, 2.384, 13.542], [7.197, 9.606, 18.983], [1.483, 3.87, 16.845], [3.668, 8.599, 14.469], [1.908, 5.381, 13.933], [1.122, 5.516, 12.116], [5.039, 7.411, 15.362], [0.091, 3.263, 15.1], [2.106, 1.152, 17.315], [6.637, 4.464, 13.995], [5.305, 9.266, 16.518]]}, "structure_after_r2SCAN": {"cell_angstrom": [10.5, 10.5, 28.0], "elements": "Si O O O O O O O O O Si Si O Si O O O O O Si O O Si Si Si O O Si O O O O O Si Si Si Si O O O Si O Si O O Si O Si O O O O O O O Si Si O O Si O Si Si O O Si O O O O O Si Hf Hf O Hf Hf O O O Hf O Hf O O O O O O O O O O O Hf Hf O O O O O O O O O O O Hf O O O Hf O Hf Hf O Hf O O Hf O Hf Hf O O Hf O O Hf O O Hf Hf O Hf O O O Hf O Hf O O Hf O O O In O In In O In O", "tags": "0100100000001111101000011001101000111101010101101010101100100110000111101112121222122222222111221122211212211212121112121222111221112121111212211111111111", "positions_angstrom": [[1.001, 0.464, 6.338], [0.833, 9.266, 10.048], [0.733, 9.462, 5.711], [10.414, 1.648, 5.997], [2.656, 8.786, 11.946], [9.079, 9.995, 8.675], [3.467, 5.588, 7.55], [7.79, 6.24, 5.35], [2.524, 7.428, 5.725], [0.857, 7.606, 7.663], [3.625, 1.691, 6.802], [9.263, 5.832, 5.933], [10.204, 2.534, 12.123], [3.838, 9.164, 13.008], [8.162, 1.142, 12.844], [7.948, 3.74, 12.266], [6.35, 5.581, 12.246], [1.061, 4.887, 7.9], [0.783, 0.082, 12.323], [0.24, 6.236, 8.293], [2.949, 3.075, 7.288], [9.174, 3.035, 8.03], [0.988, 7.881, 6.06], [7.657, 5.165, 11.445], [3.522, 2.906, 10.684], [4.939, 6.402, 5.402], [7.831, 2.153, 5.972], [0.755, 1.475, 11.485], [0.142, 6.433, 9.867], [4.55, 7.909, 7.482], [4.69, 1.944, 10.094], [6.599, 3.22, 8.03], [0.977, 0.293, 7.944], [2.572, 4.368, 8.163], [8.582, 2.327, 11.803], [0.072, 10.378, 9.173], [-0.036, 6.449, 11.484], [7.239, 9.116, 10.546], [10.41, 6.859, 5.34], [5.224, 8.553, 12.329], [3.802, 6.824, 6.517], [8.083, 2.256, 10.245], [9.294, 2.764, 6.406], [7.743, 4.77, 9.844], [5.089, 1.95, 6.134], [5.677, 8.633, 10.784], [2.926, 4.018, 9.688], [7.906, 3.385, 9.007], [2.286, 1.964, 11.281], [3.947, 0.714, 8.035], [3.864, 0.261, 13.287], [9.305, 6.053, 7.557], [0.047, 1.212, 10.07], [6.349, 5.993, 7.512], [4.076, 3.519, 12.047], [8.289, 1.315, 14.514], [7.565, 9.588, 9.006], [6.233, 4.165, 5.575], [0.175, 7.934, 12.135], [6.339, 5.727, 5.905], [6.504, 0.295, 8.78], [4.972, 0.568, 9.262], [1.125, 9.129, 11.64], [2.498, 0.951, 5.89], [7.126, 8.416, 7.987], [6.422, 2.822, 6.443], [9.533, 4.225, 5.68], [8.918, 6.11, 11.765], [5.579, 7.305, 9.823], [8.308, 2.946, 14.7], [4.662, 9.774, 10.172], [5.906, 7.376, 8.217], [8.626, 2.769, 18.529], [1.487, 7.845, 18.526], [8.684, 4.063, 17.05], [8.646, 6.764, 22.169], [5.325, 2.575, 18.444], [1.643, 8.018, 20.585], [1.919, 6.125, 17.55], [1.646, 0.044, 20.78], [3.395, 9.43, 21.069], [5.145, 8.018, 20.587], [6.899, 5.424, 17.292], [-0.102, 5.614, 22.593], [3.395, 2.807, 22.54], [8.646, 5.292, 20.783], [-0.104, 8.054, 22.542], [5.144, 2.768, 20.584], [6.891, 2.806, 22.539], [6.895, 8.056, 22.544], [3.397, 0.367, 22.593], [6.504, 5.869, 15.271], [5.204, 2.813, 14.399], [7.181, 0.482, 15.28], [3.396, 4.179, 21.069], [-0.104, 9.429, 21.071], [9.826, 0.992, 15.212], [5.287, 3.819, 16.956], [-0.104, 2.806, 22.538], [6.894, 0.367, 22.598], [1.646, 2.769, 20.584], [6.891, 3.929, 18.964], [-0.065, 3.946, 18.944], [3.396, 5.616, 22.596], [3.178, 9.117, 18.84], [8.645, 8.018, 20.587], [5.147, 0.043, 20.779], [-0.032, -0.19, 17.008], [-0.023, 9.308, 18.861], [5.144, 5.293, 20.78], [1.9, 3.02, 14.091], [6.895, 9.429, 21.073], [8.672, 6.562, 16.843], [1.647, 6.764, 22.167], [3.407, 9.909, 17.101], [4.786, 6.32, 17.286], [6.694, 10.253, 17.121], [8.644, 0.042, 20.784], [7.042, 6.638, 18.763], [5.146, 1.514, 22.167], [4.747, 0.821, 17.632], [8.645, 1.514, 22.169], [5.145, 6.764, 22.169], [6.894, 5.617, 22.593], [1.503, 8.926, 16.747], [3.488, 4.922, 16.98], [0.125, 5.19, 15.137], [-0.104, 0.367, 22.594], [1.647, 1.516, 22.167], [3.465, 5.444, 15.038], [8.678, 9.414, 16.912], [1.466, 2.528, 18.41], [6.894, 4.18, 21.068], [10.29, 6.762, 18.728], [-0.104, 4.18, 21.068], [10.126, 1.466, 18.129], [7.127, 1.557, 18.015], [3.337, 3.52, 18.7], [8.516, 7.895, 18.452], [1.648, 5.294, 20.777], [10.323, 5.372, 17.208], [3.392, 8.057, 22.539], [8.645, 2.768, 20.585], [3.656, 2.231, 13.506], [7.059, 9.373, 18.896], [1.314, 3.621, 16.792], [3.563, 8.356, 14.375], [1.816, 5.223, 13.903], [1.055, 5.447, 12.085], [4.923, 7.196, 15.329], [-0.014, 3.068, 15.054], [1.972, 0.918, 17.269], [6.543, 4.275, 13.956], [5.169, 9.059, 16.438]]}, "run_times": ["melt and quench of 2 cells with the learned potential PET-MAD, 64 runs (154 atoms): 1,990 to 5,156 s each on 4 vCPUs (AMD EPYC, Intel Xeon).", "r²SCAN relaxation, 127 runs (154 atoms): 94 to 569 s each on 16 vCPUs (AMD EPYC, Intel Xeon).", "HSE06 single point, 4 runs (154 atoms): 332 to 412 s each on 16 vCPUs (AMD EPYC)."]}